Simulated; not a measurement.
{"formula": "Rb2CaSnO4", "space_group": "I-4", "property": "relaxed structure and formation energy", "method": {"name": "r²SCAN", "program": "dft", "known_error": "On oxides and halides in our tests, it missed measured formation enthalpies by 0.07 eV per atom and volumes by 1% on average. Its competing phases and elements may have used any of our builds. Put on one zero, their energies agreed within 0.13 meV per atom in nine of ten, but about one magnetic run in fifty ended in another state."}, "notes": ["A learned potential took the relaxation's first steps, and DFT finished it. No distortion of lower symmetry was looked for, except any that an order of spins or orbitals brings, so the crystal may be unstable against one.", "The values with spin–orbit coupling rest on a further run, with no atom moved. All the others leave it out.", "The hull is built from a list of measured and predicted phases of these elements, in the same method. Most of those were relaxed by a learned potential and then loosely by DFT, which in a few left the potential's cell as it was.", "A label such as Rb1 counts that element's sites, in the structure's order.", "The formation energy is relative to bcc Rb, fcc Ca, grey Sn and O₂ molecules.", "Our list of phases has no other structure of this formula, so none was compared.", "The gap in r²SCAN is typically 20 to 30% too narrow, by our tests."], "structure": {"cell": {"a": 6.218, "c": 8.441}, "sites": [["Rb", "2a", 0, 0, 0], ["Rb", "2c", 0, 0.5, 0.25], ["Ca", "2b", 0, 0, 0.5], ["Sn", "2d", 0, 0.5, 0.75], ["O", "8g", 0.1472, 0.2751, 0.6277]], "relaxed_in": "r²SCAN", "before_relaxation": {"source": "a calculated one from the Alexandria database", "space_group": "I-4", "cell": {"a": 6.218, "c": 8.863}, "sites": [["Rb", "2a", 0, 0, 0], ["Rb", "2c", 0, 0.5, 0.25], ["Ca", "2b", 0, 0, 0.5], ["Sn", "2d", 0, 0.5, 0.75], ["O", "8g", 0.1458, 0.2731, 0.629]]}}, "values": {"formation_energy_eV_per_atom": -2.055, "energy_above_hull_meV_per_atom": 66, "cohesive_energy_eV_per_atom": 4.33, "band_gap_eV": 3.3, "gap_is_direct": true, "least_direct_gap_eV": 3.3, "density_g_per_cm3": 4.01, "volume_Å3_per_atom": 20.4, "magnetic_order": "none", "formation_energy_with_spin_orbit_eV_per_atom": -2.053, "band_gap_with_spin_orbit_eV": 3.3, "least_direct_gap_with_spin_orbit_eV": 3.3, "dimensions_of_bonding": 3, "is_polar": false, "nearest_neighbours_Å": {"Sn–O": 1.96, "Ca–O": 2.22, "Rb–O": 2.82}, "neighbours": {"Rb1": "8 O (4 at 2.82 and 4 at 3.69 Å) [4 more O at 4.39 Å]", "Rb2": "8 O (4 at 2.97 and 4 at 3.60 Å)", "Ca": "4 O at 2.22 Å [CaO₄ tetrahedron, angles 104 to 122°]", "Sn": "4 O at 1.96 Å [SnO₄ tetrahedron, angles 106 to 117°]", "O": "1 Sn at 1.96 Å, 1 Ca at 2.22 Å and 4 Rb (2 at 2.82 to 2.97 and 2 at 3.60 to 3.69 Å)"}, "shortest_distances_of_other_pairs_Å": {"Rb–Rb": 3.76, "Rb–Ca": 3.76, "Rb–Sn": 3.76, "Ca–Sn": 3.76}, "lowest_mixture_of_other_formulas": [{"formula": "Rb2SnO3", "space_group": "Cmc2_1", "share_of_atoms": 0.75, "formation_energy_eV_per_atom": -1.756, "structure_is_from": "the Materials Project"}, {"formula": "CaO", "space_group": "Fm-3m", "share_of_atoms": 0.25, "formation_energy_eV_per_atom": -3.219, "structure_is_from": "the Materials Project"}], "energy_above_that_mixture_meV_per_atom": 66}, "notes_on_the_results": {"notes": ["Through its 4 O, Ca shares corners with 4 Sn. Through its 4 O, Sn shares corners with 4 Ca. That count leaves out Rb.", "No moments survive from a start with parallel spins.", "The band gap is direct, at Γ."]}, "run_times": {"relaxation_and_ground_state": ["The learned potential PET-MAD, first guess at the structure, which DFT may not use (8 atoms): 14 s on 4 vCPUs (AMD EPYC).", "r²SCAN single point, 3 runs (8 atoms): from 9 s (4×4×4 k-mesh) to 18 s (6×6×6 k-mesh) on 4 vCPUs (Intel Xeon), summing to 42 s.", "r²SCAN relaxation (8 atoms, 4×4×4 k-mesh, 5 steps): 7 s on 4 vCPUs (AMD EPYC).", "r²SCAN single point with band energies, 2 runs (8 atoms, 4×4×4 k-mesh): 5 s (bands at 3 k-points) and 9 s (bands at 75 k-points) on 4 vCPUs (AMD EPYC).", "r²SCAN+SOC single point with band energies (8 atoms, 4×4×4 k-mesh, bands at 8 k-points): 25 s on 4 vCPUs (Intel Xeon).", "Together these used 6.8 vCPU-minutes."]}}